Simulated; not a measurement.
{"formula": "Rb2LiLaCl6", "space_group": "Fm-3m", "property": "refractive index and optical absorption", "method": {"name": "r²SCAN+rVV10 by independent particles, moved to HSE06's gap, without excitons, local fields, phonons or spin–orbit coupling", "program": "dft", "known_error": "In our tests on 54 crystals with direct gaps over 1.2 eV, it missed the refractive index measured below the gap by 3% on average, while Abbe numbers were about a quarter too high, and absorption near the edge was often only half the measured."}, "notes": ["r²SCAN+rVV10 misplaces the f levels of La, so the transitions from or to them are unreliable.", "The onsets rest on HSE06's gap, which is too narrow in such halides, and leave out excitons, which lower a real edge and so take back part of that error. In our tests on five, that gap lay from 1.5 eV under the measured edge of absorption to 0.3 above it.", "The remaining notes are on the crystal's structure and ground state.", "The gap of a halide in r²SCAN+rVV10 is typically 25 to 35% too narrow, by our tests."], "caution": "Some of these results are doubtful; see the notes after them.", "structure": {"cell": {"a": 10.512}, "sites": [["Rb", "8c", 0.25, 0.25, 0.25], ["Li", "4a", 0, 0, 0], ["La", "4b", 0.5, 0.5, 0.5], ["Cl", "24e", 0.2388, 0, 0]], "relaxed_in": "r²SCAN+rVV10", "starting_structure": "a calculated one from the Alexandria database"}, "values": {"refractive_index_at_long_wavelengths": 1.67, "electronic_permittivity": 2.78, "refractive_index_at_589_nm": 1.69, "abbe_number": 44, "onset_of_direct_absorption_at_1_per_μm_eV": 6.49, "onset_above_band_gap_eV": 0.11, "onset_of_direct_absorption_at_10_per_μm_eV": 6.6, "direct_absorption_at_589_nm_per_μm": 0, "efficiency_of_an_ideal_solar_cell_0.5_μm_thick_by_direct_absorption_percent": 0.0}, "ground_state": {"method": "r²SCAN+rVV10", "program": "dft", "energy_above_hull_meV_per_atom": 63, "magnetic_order": "none"}, "notes_on_the_results": {"notes": ["Every transition is moved up by 1.11 eV, which makes the least direct gap 6.38 eV, as in HSE06. That is also its band gap.", "The transition across r²SCAN+rVV10's least direct gap, at Γ, is forbidden or nearly so: its Kane energy 2|p|²/m is under 0.01 eV. The first transition at that point whose mean Kane energy is 1 eV or more lies 0.23 eV higher.", "Up to 13 eV, the mean ε₂, smoothed by 0.1 eV, has peaks of 4.5 at 7.4 eV, 5.1 at 9.7 eV and 2.9 at 11.7 eV.", "Spin–orbit coupling, which is left out, narrows the band gap by 0.07 eV, and may move the onsets by as much."]}, "run_times": {"this_property": ["HSE06 single point with band energies (10 atoms, 16 k-points, bands at 2 k-points): 9 s on 16 vCPUs (Intel Xeon).", "r²SCAN+rVV10 single point with independent-particle optics (10 atoms, 4×4×4 k-mesh, 101 bands, k·p interpolation between the k-points): 56 s on 4 vCPUs (Intel Xeon).", "r²SCAN+rVV10 single point with independent-particle optics (10 atoms, 4×4×4 k-mesh, 1 k-point for the optics, 41 empty bands): 33 s on 4 vCPUs (Intel Xeon).", "Together these used 8.3 vCPU-minutes."]}}